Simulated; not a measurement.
{"material": "amorphous Mg₀.₈B₀.₂O₀.₈N₀.₂ on Ge", "family": "amorphous insulators on silicon, germanium and other cubic channels", "design": {"channel": "Ge", "host": "Mg", "guest": "B", "share": 0.2, "nitrogen": 0.2}, "what": "one cell of amorphous Mg₀.₈B₀.₂O₀.₈N₀.₂", "formula": "Mg56B14N14O56", "method": "Quenched from the melt with the learned potential PET-MAD, which also gave the vibrations, and relaxed with its cell in r²SCAN (our DFT code). The gap with vibrations is from one snapshot, so its difference from the gap at rest is noisy. A gap is at Γ. It passes over one filled level for every 20 anions, and up to as many empty ones that are spread over fewer than ten atoms. The optical permittivity is from r²SCAN in VASP.", "check_against_measurements": {"summary": "This method failed its check, against internal photoemission from one group on 12 channels and photoemission from seven groups on silicon. Between channels, a change in the insulator's conduction edge over the channel's valence edge was 0.68 eV off (root mean square), where 0.5 was allowed and predicting no change gives 0.70. A change of insulator was 0.69 eV off for electrons, against 0.64, and 0.87 for holes, against 0.92. Without silica, both were about twice as far off as predicting no change. Against internal photoemission, the conduction edges of insulators other than silica lay 0.5 eV too low on silicon, on average, and 0.5 eV too high on germanium. Barriers for holes were 0.7 eV too high on average, and Al₂O₃'s and HfO₂'s on silicon 0.9 to 2.3 eV too high. Nine of the alloy channels weren't compared, SiGe among them. The channel's gap, which the barrier for electrons subtracts, is unchecked, as are the density, the permittivity and the bonds.", "properties": {}}, "caveats": ["By our own rule, a cell is partly crystallised if its cations' strongest Bragg peak is over half a perfect crystal's. Glassy ones have 0.15 to 0.4 of it, and some lie between.", "The hybrid's gaps of these glasses can miss those of real films by about 2 eV either way. Silica's is 9.9 eV against a measured 8.9 (Afanas'ev and Stesmans, 2000)."], "quench_ps": 14.4, "partly_crystallised": false, "density_g_cm3": 2.635, "optical_permittivity_zz": 2.938, "gap_ev": {"r2scan": 2.939, "hse06": 3.774, "dielectric_dependent_pbe0": 5.263, "dielectric_dependent_pbe0_with_vibrations": 5.234}, "cations": {"B": {"anions_around": 2.643, "median_bond_angstrom": 1.384}, "Mg": {"anions_around": 4.464, "median_bond_angstrom": 2.038}}, "largest_force_left_ev_angstrom": 0.016, "structure_from_learned_potential": {"lattice_angstrom": [[11.853, 0.0, 0.0], [0.0, 11.853, 0.0], [0.0, 0.0, 11.853]], "sites_fractional": [["N", 0.72, 0.3582, 0.4374], ["O", 0.5262, 0.1883, 0.0178], ["Mg", 0.2963, 0.951, 0.5366], ["Mg", 0.915, 0.0787, 0.0341], ["O", 0.644, 0.2075, 0.2335], ["Mg", 0.3054, 0.3738, 0.8758], ["O", 0.7458, 0.2482, 0.7103], ["O", 0.8806, 0.5628, 0.6932], ["O", 0.9175, 0.9665, 0.1632], ["O", 0.4643, 0.6114, 0.1888], ["Mg", 0.5042, 0.8501, 0.4136], ["O", 0.3152, 0.4232, 0.6982], ["O", 0.8351, 0.5368, 0.9386], ["Mg", 0.6531, 0.125, 0.6466], ["Mg", 0.2847, 0.7662, 0.1637], ["Mg", 0.67, 0.0881, 0.3431], ["Mg", 0.1126, 0.3118, 0.5], ["O", 0.5186, 0.138, 0.7426], ["B", 0.0606, 0.367, 0.1978], ["O", 0.7619, 0.4631, 0.1421], ["Mg", 0.1371, 0.5451, 0.3445], ["Mg", 0.0324, 0.513, 0.6129], ["O", 0.4679, 0.802, 0.6602], ["Mg", 0.4922, 0.7297, 0.8149], ["N", 0.155, 0.407, 0.2393], ["Mg", 0.6242, 0.8329, 0.991], ["Mg", 0.8517, 0.3709, 0.0327], ["N", 0.0572, 0.1288, 0.7066], ["B", 0.9394, 0.7019, 0.3516], ["O", 0.6737, 0.5478, 0.5277], ["Mg", 0.4803, 0.2535, 0.2094], ["Mg", 0.8373, 0.1947, 0.8489], ["O", 0.1381, 0.9188, 0.8178], ["N", 0.6237, 0.7968, 0.5201], ["Mg", 0.3964, 0.1721, 0.6287], ["O", 0.3341, 0.9883, 0.6941], ["B", 0.8627, 0.0651, 0.4728], ["O", 0.1415, 0.8248, 0.0916], ["O", 0.259, 0.2765, 0.5739], ["B", 0.3063, 0.6478, 0.935], ["O", 0.1093, 0.4822, 0.7644], ["Mg", 0.6676, 0.1295, 0.0846], ["Mg", 0.2158, 0.0726, 0.793], ["O", 0.0081, 0.7941, 0.3572], ["Mg", 0.0549, 0.2668, 0.9948], ["O", 0.4735, 0.3333, 0.8945], ["Mg", 0.7768, 0.9125, 0.8079], ["O", 0.2115, 0.3176, 0.004], ["N", 0.5131, 0.0049, 0.3348], ["Mg", 0.828, 0.3071, 0.5658], ["B", 0.1478, 0.7466, 0.5958], ["Mg", 0.9492, 0.7155, 0.7118], ["Mg", 0.8852, 0.6911, 0.9627], ["B", 0.509, 0.3017, 0.0009], ["Mg", 0.1932, 0.4687, 0.0736], ["O", 0.6261, 0.7017, 0.1045], ["Mg", 0.6969, 0.5623, 0.0202], ["N", 0.7994, 0.9935, 0.4175], ["Mg", 0.3734, 0.9139, 0.9776], ["Mg", 0.3771, 0.7039, 0.5481], ["B", 0.4923, 0.069, 0.4349], ["N", 0.3087, 0.5389, 0.9622], ["B", 0.9905, 0.1353, 0.6206], ["O", 0.6494, 0.526, 0.3354], ["O", 0.1476, 0.1928, 0.3774], ["Mg", 0.4713, 0.5151, 0.3357], ["O", 0.5102, 0.8799, 0.8884], ["O", 0.3321, 0.1683, 0.1937], ["N", 0.6443, 0.4729, 0.7639], ["Mg", 0.4229, 0.1641, 0.8727], ["Mg", 0.7254, 0.5994, 0.673], ["Mg", 0.245, 0.1588, 0.0524], ["B", 0.1595, 0.09, 0.3455], ["O", 0.7737, 0.8104, 0.9375], ["O", 0.8789, 0.0315, 0.8743], ["Mg", 0.7039, 0.3636, 0.2606], ["Mg", 0.2691, 0.8463, 0.7496], ["O", 0.0568, 0.6797, 0.5897], ["Mg", 0.1252, 0.799, 0.9295], ["O", 0.0659, 0.5626, 0.05], ["Mg", 0.0512, 0.3192, 0.7491], ["Mg", 0.993, 0.9723, 0.7661], ["Mg", 0.583, 0.3111, 0.7506], ["Mg", 0.0859, 0.9703, 0.1492], ["O", 0.5843, 0.1293, 0.4842], ["O", 0.9846, 0.3528, 0.5962], ["O", 0.0807, 0.1109, 0.054], ["O", 0.8235, 0.7225, 0.3519], ["Mg", 0.8184, 0.4429, 0.8009], ["Mg", 0.3508, 0.0162, 0.256], ["B", 0.5827, 0.7777, 0.6297], ["Mg", 0.056, 0.6886, 0.1571], ["O", 0.4994, 0.326, 0.6043], ["N", 0.2842, 0.2333, 0.7741], ["O", 0.4652, 0.5774, 0.7529], ["Mg", 0.888, 0.8951, 0.3113], ["Mg", 0.5526, 0.2951, 0.4544], ["Mg", 0.273, 0.2903, 0.2923], ["O", 0.1632, 0.4708, 0.4865], ["B", 0.5587, 0.5373, 0.8159], ["O", 0.8886, 0.7189, 0.1263], ["Mg", 0.832, 0.5925, 0.2199], ["N", 0.943, 0.3343, 0.8813], ["O", 0.2456, 0.7061, 0.6547], ["Mg", 0.3289, 0.42, 0.5075], ["Mg", 0.1745, 0.8165, 0.3803], ["O", 0.9748, 0.5967, 0.3175], ["O", 0.3456, 0.8242, 0.4375], ["O", 0.1971, 0.683, 0.2722], ["N", 0.3059, 0.7552, 0.9014], ["O", 0.0113, 0.7031, 0.8629], ["Mg", 0.0158, 0.5276, 0.8942], ["N", 0.9146, 0.1427, 0.5343], ["Mg", 0.4587, 0.5244, 0.0436], ["O", 0.1571, 0.8521, 0.5511], ["O", 0.6719, 0.973, 0.6929], ["Mg", 0.2492, 0.5626, 0.7411], ["Mg", 0.7571, 0.8917, 0.5747], ["N", 0.4237, 0.3512, 0.3482], ["O", 0.3935, 0.89, 0.1425], ["O", 0.5658, 0.7583, 0.2855], ["Mg", 0.6739, 0.6801, 0.4121], ["Mg", 0.8143, 0.8633, 0.0899], ["Mg", 0.5234, 0.4917, 0.6168], ["N", 0.1787, 0.9869, 0.308], ["O", 0.5611, 0.5839, 0.926], ["O", 0.5124, 0.3759, 0.0892], ["O", 0.9767, 0.326, 0.144], ["O", 0.8845, 0.8658, 0.6859], ["O", 0.7988, 0.2005, 0.0191], ["O", 0.426, 0.5589, 0.494], ["O", 0.6446, 0.7349, 0.7199], ["B", 0.2803, 0.3121, 0.6855], ["O", 0.3893, 0.0793, 0.4854], ["Mg", 0.5483, 0.9091, 0.201], ["B", 0.6862, 0.472, 0.4388], ["B", 0.5521, 0.6879, 0.1928], ["O", 0.6672, 0.9554, 0.1024], ["Mg", 0.5059, 0.9651, 0.74], ["O", 0.3142, 0.0601, 0.9398]]}, "structure_after_r2scan": {"lattice_angstrom": [[11.713, 0.083, -0.317], [0.083, 11.705, 0.167], [-0.317, 0.167, 11.981]], "sites_fractional": [["N", 0.7256, 0.3539, 0.4294], ["O", 0.5192, 0.192, 0.0181], ["Mg", 0.3061, 0.9439, 0.5369], ["Mg", 0.9164, 0.0821, 0.0393], ["O", 0.6506, 0.2108, 0.2235], ["Mg", 0.2834, 0.3827, 0.8796], ["O", 0.747, 0.2532, 0.708], ["O", 0.885, 0.5604, 0.6906], ["O", 0.9241, 0.9699, 0.1637], ["O", 0.437, 0.6258, 0.1987], ["Mg", 0.5068, 0.8474, 0.4119], ["O", 0.3221, 0.4112, 0.6925], ["O", 0.8367, 0.535, 0.9326], ["Mg", 0.65, 0.1303, 0.6503], ["Mg", 0.2996, 0.7555, 0.1784], ["Mg", 0.6786, 0.0978, 0.3429], ["Mg", 0.1105, 0.3047, 0.5], ["O", 0.5125, 0.1448, 0.7452], ["B", 0.0589, 0.3728, 0.1983], ["O", 0.7584, 0.4775, 0.134], ["Mg", 0.139, 0.5422, 0.3513], ["Mg", 0.0427, 0.5092, 0.6159], ["O", 0.4702, 0.8173, 0.6559], ["Mg", 0.4889, 0.7361, 0.8149], ["N", 0.1555, 0.412, 0.241], ["Mg", 0.6174, 0.8328, 0.0037], ["Mg", 0.8481, 0.3845, 0.0262], ["N", 0.0029, 0.1238, 0.749], ["B", 0.9407, 0.6997, 0.3524], ["O", 0.6819, 0.541, 0.5218], ["Mg", 0.4806, 0.2541, 0.2026], ["Mg", 0.8528, 0.2022, 0.8398], ["O", 0.133, 0.9172, 0.8197], ["N", 0.6278, 0.7864, 0.5258], ["Mg", 0.3916, 0.1625, 0.6216], ["O", 0.3244, 0.9988, 0.6934], ["B", 0.8711, 0.0595, 0.4726], ["O", 0.1534, 0.8223, 0.0928], ["O", 0.2589, 0.2613, 0.5786], ["B", 0.3092, 0.652, 0.9335], ["O", 0.1316, 0.4842, 0.7723], ["Mg", 0.671, 0.1335, 0.0771], ["Mg", 0.1982, 0.0728, 0.8021], ["O", 0.0088, 0.7928, 0.3558], ["Mg", 0.0542, 0.2735, 0.0026], ["O", 0.4624, 0.3378, 0.8894], ["Mg", 0.7546, 0.8686, 0.8075], ["O", 0.2108, 0.3248, 0.0151], ["N", 0.5219, 0.0063, 0.3357], ["Mg", 0.8325, 0.3081, 0.5664], ["B", 0.1505, 0.7471, 0.5921], ["Mg", 0.9549, 0.7118, 0.7087], ["Mg", 0.9103, 0.6748, 0.9778], ["B", 0.5018, 0.308, 0.9974], ["Mg", 0.1965, 0.4778, 0.0799], ["O", 0.5922, 0.6911, 0.1004], ["Mg", 0.7036, 0.5994, 0.9976], ["N", 0.8066, 0.9894, 0.4149], ["Mg", 0.3717, 0.9126, 0.9788], ["Mg", 0.3852, 0.7005, 0.5523], ["B", 0.5052, 0.0664, 0.4354], ["N", 0.3116, 0.5436, 0.9683], ["B", 0.9673, 0.1276, 0.6441], ["O", 0.6407, 0.5258, 0.3309], ["O", 0.1481, 0.1909, 0.3756], ["Mg", 0.4601, 0.5154, 0.3354], ["O", 0.5101, 0.8859, 0.8893], ["O", 0.3339, 0.1659, 0.1943], ["N", 0.639, 0.4795, 0.7542], ["Mg", 0.4135, 0.1686, 0.8716], ["Mg", 0.7277, 0.6098, 0.6635], ["Mg", 0.2477, 0.16, 0.0516], ["B", 0.1607, 0.088, 0.3431], ["O", 0.7533, 0.7675, 0.948], ["O", 0.8691, 0.9737, 0.9174], ["Mg", 0.6984, 0.3734, 0.2495], ["Mg", 0.2585, 0.8522, 0.7453], ["O", 0.0583, 0.6801, 0.5882], ["Mg", 0.1333, 0.7929, 0.9325], ["O", 0.0623, 0.5735, 0.0472], ["Mg", 0.0632, 0.3123, 0.7593], ["Mg", 0.9727, 0.9528, 0.795], ["Mg", 0.5741, 0.315, 0.751], ["Mg", 0.0918, 0.9676, 0.1484], ["O", 0.5975, 0.13, 0.4833], ["O", 0.9938, 0.3473, 0.6033], ["O", 0.0832, 0.1127, 0.0525], ["O", 0.8223, 0.7206, 0.3481], ["Mg", 0.8167, 0.4449, 0.7964], ["Mg", 0.3542, 0.0119, 0.2561], ["B", 0.5851, 0.7857, 0.6336], ["Mg", 0.0632, 0.693, 0.1648], ["O", 0.5008, 0.3262, 0.594], ["N", 0.2434, 0.2415, 0.7837], ["O", 0.4565, 0.5882, 0.7347], ["Mg", 0.8811, 0.8908, 0.2989], ["Mg", 0.5573, 0.2949, 0.4504], ["Mg", 0.2742, 0.2865, 0.2898], ["O", 0.1661, 0.4633, 0.4918], ["B", 0.5533, 0.544, 0.8027], ["O", 0.896, 0.7281, 0.1298], ["Mg", 0.8316, 0.5994, 0.2174], ["N", 0.9504, 0.3438, 0.8802], ["O", 0.2522, 0.7068, 0.6516], ["Mg", 0.3362, 0.4083, 0.5148], ["Mg", 0.176, 0.8167, 0.3795], ["O", 0.9754, 0.5926, 0.3223], ["O", 0.3487, 0.8207, 0.4352], ["O", 0.1986, 0.6807, 0.2799], ["N", 0.3117, 0.7594, 0.8936], ["O", 0.0128, 0.7057, 0.8612], ["Mg", 0.0219, 0.5226, 0.8852], ["N", 0.922, 0.1373, 0.5372], ["Mg", 0.4724, 0.5427, 0.0461], ["O", 0.1592, 0.8553, 0.548], ["O", 0.6665, 0.9727, 0.6911], ["Mg", 0.2755, 0.5604, 0.7338], ["Mg", 0.7563, 0.8979, 0.5731], ["N", 0.4264, 0.3474, 0.3423], ["O", 0.3997, 0.8893, 0.1444], ["O", 0.5693, 0.76, 0.2844], ["Mg", 0.677, 0.678, 0.4096], ["Mg", 0.8321, 0.8761, 0.0571], ["Mg", 0.5333, 0.4918, 0.6055], ["N", 0.184, 0.9857, 0.3059], ["O", 0.5562, 0.5901, 0.9099], ["O", 0.5094, 0.3819, 0.0839], ["O", 0.974, 0.3302, 0.1431], ["O", 0.8744, 0.8573, 0.6928], ["O", 0.7996, 0.2022, 0.002], ["O", 0.4238, 0.5564, 0.4894], ["O", 0.6466, 0.7414, 0.7292], ["B", 0.2704, 0.3066, 0.6885], ["O", 0.4055, 0.0674, 0.4898], ["Mg", 0.5585, 0.9166, 0.2037], ["B", 0.6886, 0.4681, 0.4316], ["B", 0.5349, 0.6916, 0.1968], ["O", 0.6735, 0.9551, 0.1016], ["Mg", 0.5026, 0.9706, 0.7426], ["O", 0.3107, 0.062, 0.94]]}, "run_times": ["r²SCAN and HSE06 on the channel's crystal in our DFT code (8 atoms): 44 s on 16 vCPUs (Intel Xeon).", "melt, quench and vibrations of the glass with PET-MAD, 6 runs (140 atoms): 2,367 to 2,577 s each on 4 vCPUs (AMD EPYC).", "r²SCAN relaxation of the glass in our DFT code, 6 runs (140 atoms): 240 to 1,076 s each on 16 vCPUs (Intel Xeon).", "levels of the glass in our DFT code, once with HSE06 and twice with dielectric-dependent PBE0, 6 runs (140 atoms): 317 to 1,332 s each on 16 vCPUs (AMD EPYC, Intel Xeon).", "melt and quench of the insulator on the channel with PET-MAD, 10 runs (272 atoms): 751 to 1,370 s each on 16 vCPUs (AMD EPYC, Intel Xeon).", "r²SCAN relaxation of the stack in our DFT code, 10 runs (272 atoms): 506 to 1,845 s each on 16 vCPUs (AMD EPYC, Intel Xeon)."]}